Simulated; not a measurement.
{"formula": "Cs3Ru2OCl10", "space_group": "I4/mmm", "property": "electric field gradients and quadrupole couplings", "method": {"name": "r²SCAN+rVV10", "program": "dft", "known_error": "In our tests on 74 crystals, none a known magnet or with a U, 83 quadrupole couplings lay typically 10% from the measured ones, but small ones can be far off, and in four salts with nearly degenerate d orbitals Fe's Mössbauer splittings were mostly 1.6 to 3 times too large."}, "notes": ["The gradients are for atoms at rest. Vzz is the tensor's principal value of largest size. A coupling is the size of eQVzz/h, for the isotope's tabulated quadrupole moment Q (Stone, IAEA, INDC(NDS)-0833, 2021). A site's number counts its element's sites in the structure's order.", "The gradients are those of the magnetic state, whose order, uneven filling of the orbitals or slight distortion can give a site a gradient or an asymmetry that the structure's symmetry forbids. Where it makes a site's atoms differ, the largest is given. An NQR line leaves out the hyperfine field of that order, which would split it.", "The remaining notes are on the crystal's structure and ground state.", "Without a U, r²SCAN+rVV10 can turn an insulating oxide or halide with moments into a metal.", "r²SCAN+rVV10 can give a metal moments that are too large, or that the real one lacks, and can choose the wrong order."], "caution": "Some of these results are doubtful; see the notes after them.", "values": {"sites": {"Cs1": {"Vzz_1e21_V_per_m2": 4.64, "asymmetry": 0.0, "isotope": "133Cs", "quadrupole_coupling_size_MHz": 0.385, "highest_NQR_line_MHz": 0.082}, "Cs2": {"Vzz_1e21_V_per_m2": -1.67, "asymmetry": 0.0, "isotope": "133Cs", "quadrupole_coupling_size_MHz": 0.138, "highest_NQR_line_MHz": 0.03}, "Ru": {"Vzz_1e21_V_per_m2": 3.09, "asymmetry": 0.0, "isotope": "101Ru", "quadrupole_coupling_size_MHz": 34.4, "highest_NQR_line_MHz": 10.3}, "O": {"Vzz_1e21_V_per_m2": 3.85, "asymmetry": 0.0, "isotope": "17O", "quadrupole_coupling_size_MHz": 2.38, "highest_NQR_line_MHz": 0.715}, "Cl1": {"Vzz_1e21_V_per_m2": 16.9, "asymmetry": 0.0, "Vzz_axis": "along c (towards a neighbouring Ru)", "isotope": "35Cl", "quadrupole_coupling_size_MHz": 33.3, "highest_NQR_line_MHz": 16.7}, "Cl2": {"Vzz_1e21_V_per_m2": 20.0, "asymmetry": 0.04, "Vzz_axis": "at right angles to c (towards a neighbouring Ru)", "isotope": "35Cl", "quadrupole_coupling_size_MHz": 39.6, "highest_NQR_line_MHz": 19.8}}}, "structure": {"cell": {"a": 7.335, "c": 17.205}, "sites": [["Cs", "2a", 0, 0, 0], ["Cs", "4d", 0, 0.5, 0.25], ["Ru", "4e", 0, 0, 0.3948], ["O", "2b", 0, 0, 0.5], ["Cl", "4e", 0, 0, 0.2581], ["Cl", "16m", 0.2256, 0.2256, 0.3893]], "relaxed_in": "r²SCAN+rVV10", "starting_structure": "a calculated one, made by putting other elements into a structure from the Materials Project or the Crystallography Open Database and relaxing it with the learned potential PET-OMat"}, "ground_state": {"method": "r²SCAN+rVV10", "program": "dft", "energy_above_hull_meV_per_atom": 17, "magnetic_order": "antiferromagnetic"}, "notes_on_the_results": {"notes": ["By Löwdin's projections, Cl1's p orbital along the axis of Vzz holds 1.62 electrons, and the two across it 1.86 each on average; Cl2's p orbital along the axis of Vzz holds 1.57 electrons, and the two across it 1.88 each on average. These counts move charge from anions to cations, so they compare only between sites with like neighbours, and to about 0.03 electron. In our tests such counts followed large changes of a gradient, but not always those of about 10%.", "At Cs1, Cs2, Ru and O, a coarser mesh of k-points may change the gradient by up to a quarter, or by 0.04 × 10²¹ V/m² where it is small.", "The remaining notes are on the crystal's structure and ground state.", "The Ru ions lie on a symmetry axis and, by a rough count from the net moment, may have their d level partly filled. Uniform strains that split it led to no clearly lower state, but no run started from a Jahn–Teller distortion that alternates from ion to ion. So r²SCAN+rVV10 could have missed a gap that needs such a distortion, or an order of the orbitals or charges.", "The ground state's Fermi level lies about 0.2 eV above a gap of about 0.7 eV, with 1 electron between them for every 16 atoms, and about 0.1 eV below a gap of about 0.6 eV, with 1 hole between them for every 16 atoms.", "The ground state leaves out spin–orbit coupling, which is strong on Ru, and can change or remove the moments, and with them the order and any gap."]}, "run_times": {"this_property": ["r²SCAN+rVV10 single point with electric field gradients, 2 runs (16 atoms, spin-polarised): 92 s (200 k-points) and 1.8 min (400 k-points) on 16 vCPUs (Intel Xeon).", "r²SCAN+rVV10 single point (16 atoms, 200 k-points, spin-polarised): 54 s on 16 vCPUs (AMD EPYC).", "Together these used 68 vCPU-minutes."]}}